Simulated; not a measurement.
{"formula": "SmCuP2", "space_group": "I4/mmm", "property": "Seebeck coefficient against doping and temperature", "of": {"carriers": "holes"}, "method": {"name": "Boltzmann equation at a constant relaxation time, on r²SCAN's bands with spin–orbit coupling", "program": "VASP 6.6.1 and BoltzTraP2 26.3.1", "known_error": "In our tests on six undoped semimetals at 300 K, it had the wrong sign in four, and missed the measured coefficients by 9 to 177 μV/K. In later tests with our DFT code on ScAs and WSi₂, whose bands overlap by over 1 eV, it had the right signs, and missed their small coefficients by up to 7 μV/K. Our only test on a doped crystal whose bands overlap by over 0.1 eV in r²SCAN was Cu₃SbSe₄, which is really a semiconductor, and there it missed measured coefficients by up to 340 μV/K."}, "notes": ["The bands are VASP's, with its own PAW files, since our DFT code can't give spin–orbit coupling with the PAW files that we made to hold 4f in the core. So their gap without the coupling can differ from the ground state's.", "Each mass is that of one parabolic band with as many holes and the same conductivity or Seebeck coefficient. Those are of the holes alone, and count the undoped crystal's own among them.", "While one sign of carrier conducts, the coefficient depends on how the relaxation time changes with energy, and not on its length. The second set of values has scattering in proportion to the density of states, which in doped crystals missed measurements by more, nearly always falling short, and sometimes had the wrong sign. Among undoped semimetals it had the measured sign in CoSi, NbP, NbAs, TaAs and ScAs, but on r²SCAN's bands not in Fe₂VAl.", "Doping only moves the Fermi level in the static crystal's bands, which is crude at 10²¹ per cm³. Phonon drag and polarons are left out, and whether the crystal can be so doped or so heated isn't calculated.", "The remaining notes are on the crystal's structure and ground state.", "A real form can lie above another if it is made at high pressure or temperature. DFT can also misrank two forms, as r²SCAN puts rutile above anatase, and hcp Co above bcc.", "Sm is calculated as trivalent, with its 4f electrons held in the core, so their moment and levels are left out. Its PAW file is pslibrary's, regenerated with an added f projector that was set by agreement with VASP."], "caution": "Some of these results are doubtful; see the notes after them.", "structure": {"cell": {"a": 3.766, "c": 19.848}, "sites": [["Sm", "4e", 0, 0, 0.116], ["Cu", "4d", 0, 0.5, 0.25], ["P", "4c", 0, 0.5, 0], ["P", "4e", 0, 0, 0.3232]], "relaxed_in": "r²SCAN", "starting_structure": "a calculated one from the Materials Project"}, "values": {"net_doping_per_cm3": [1e+18, 1e+19, 1e+20, 1e+21], "seebeck_coefficient_microvolt_per_K": {"300 K": [-1, -1, -1, -11], "600 K": [-5, -5, -6, -17], "900 K": [-9, -9, -10, -20]}, "seebeck_coefficient_with_scattering_by_density_of_states_microvolt_per_K": {"300 K": [-8, -8, -9, -24], "600 K": [-20, -20, -21, -37], "900 K": [-30, -30, -31, -46]}, "seebeck_coefficient_by_axis_microvolt_per_K": {"a": {"300 K": [-1, -1, -2, -12], "600 K": [-6, -6, -7, -18], "900 K": [-10, -10, -11, -22]}, "c": {"300 K": [10, 10, 11, 14], "600 K": [23, 23, 24, 28], "900 K": [36, 36, 36, 38]}}, "conductivity_over_relaxation_time_1e18_per_ohm_m_s": {"300 K": [520, 520, 520, 490], "600 K": [510, 510, 500, 470], "900 K": [490, 490, 490, 460]}, "conductivity_over_relaxation_time_by_axis_1e18_per_ohm_m_s": {"a": {"300 K": [760, 760, 760, 720], "600 K": [740, 740, 740, 690], "900 K": [720, 720, 720, 670]}, "c": {"300 K": [34, 34, 35, 40], "600 K": [35, 35, 35, 40], "900 K": [35, 35, 36, 41]}}, "undoped_seebeck_coefficient_microvolt_per_K": {"300 K": -1, "600 K": -5, "900 K": -9}, "undoped_seebeck_coefficient_with_scattering_by_density_of_states_microvolt_per_K": {"300 K": -8, "600 K": -20, "900 K": -30}, "undoped_seebeck_coefficient_by_axis_microvolt_per_K": {"a": {"300 K": -1, "600 K": -6, "900 K": -10}, "c": {"300 K": 10, "600 K": 23, "900 K": 36}}, "undoped_conductivity_over_relaxation_time_1e18_per_ohm_m_s": {"300 K": 520, "600 K": 510, "900 K": 490}, "undoped_conductivity_over_relaxation_time_by_axis_1e18_per_ohm_m_s": {"a": {"300 K": 760, "600 K": 740, "900 K": 720}, "c": {"300 K": 34, "600 K": 35, "900 K": 35}}, "undoped_carriers_of_each_sign_per_cm3": {"300 K": 2.3e+21, "600 K": 2.3e+21, "900 K": 2.3e+21}, "fermi_level_below_the_valence_band_top_eV": {"300 K": [0.63, 0.63, 0.64, 0.72], "600 K": [0.63, 0.63, 0.63, 0.71], "900 K": [0.62, 0.62, 0.63, 0.7]}, "conductivity_mass_in_electron_masses": {"300 K": [0.81, 0.81, 0.82, 0.88], "600 K": [0.81, 0.81, 0.82, 0.85], "900 K": [0.8, 0.8, 0.81, 0.82]}, "seebeck_mass_in_electron_masses": {"300 K": [0.57, 0.56, 0.56, 0.69], "600 K": [0.73, 0.73, 0.75, 1.1], "900 K": [0.92, 0.93, 0.95, 1.2]}, "overlap_of_these_bands_eV": 1.08}, "ground_state": {"method": "r²SCAN", "program": "our DFT code", "energy_above_hull_meV_per_atom": 37, "magnetic_order_without_4f_moments": "none"}, "notes_on_the_results": {"notes": ["The undoped crystal's own electrons and holes change the coefficient by 10 μV/K or more up to 10²¹ per cm³ at 300 K, up to 10²¹ at 600 K and up to 10²¹ at 900 K, and the second set's often at heavier doping and lower temperature too. Those values, of which some even have their sign reversed, hang on the overlap, and on giving electrons and holes the same relaxation time. r²SCAN can close a real gap. In our DFT code and without spin–orbit coupling, HSE06 gives these bands no gap.", "The bands have an overlap of 1.08 eV, against an overlap of 1.03 eV without spin–orbit coupling. A narrow gap or an overlap can change much with the method, and these results with it. The 4f electrons of Sm are held in the core. That leaves out their moments, which would scatter the carriers, and their levels, which may lie in the gap and trap them.", "Within 0.3 eV of their top, the valence bands have maxima at Γ (one valley) and at the zone-boundary point k = (0, 0, 1) (one valley, 0.07 eV lower). Here k is in the reciprocal axes of the conventional cell. Valleys with a barrier of under 15 meV between them count as one.", "BoltzTraP2 interpolated the bands from 686 k-points that symmetry leaves distinct, and misses further points in and around the overlap by about 10 meV.", "If the real crystal has a gap, even HSE06 may leave it too narrow or closed, since the structure was relaxed without one, which can move the bonds that set it.", "The undoped values hang on the overlap, and the coefficient above all on the assumption that electrons and holes have the same relaxation time.", "The values without an axis are for grains of all orientations side by side. It can conduct under 5% as well along c as it does at best, so the coefficient there is of little use, and a few carriers of the other sign can set it.", "No doping that was calculated gives the coefficient the carriers' own sign, so they have no power factor.", "The remaining notes are on the crystal's structure and ground state.", "The crystal lies 37 meV per atom above another structure of this formula, one built by analogy in space group Pnma."]}, "run_times": {"this_property": ["VASP, r²SCAN single point, 2 runs (8 atoms): 28 s (49 k-points, light settings) and 1.7 min (324 k-points) on 4 vCPUs (Intel Xeon).", "VASP, r²SCAN single point with band energies (8 atoms, 324 k-points, bands at 87 k-points): 86 s on 16 vCPUs (AMD EPYC).", "VASP, r²SCAN+SOC single point with band energies, 4 runs (8 atoms, 512 k-points): from 8.1 min (bands at 35 k-points) to 42 min (bands at 274 k-points) on 16 vCPUs, summing to 91 min.", "BoltzTraP2, band interpolation and Boltzmann transport (8 atoms, 9 bands, 686 irreducible k-points): 15 s on 4 vCPUs (AMD EPYC).", "BoltzTraP2, band interpolation and search for valleys (8 atoms, 9 bands, 686 irreducible k-points): 13 s on 4 vCPUs (AMD EPYC).", "Together these used 25 vCPU-hours."]}}